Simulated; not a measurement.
{"material": "amorphous Ga₂₆Sb₂₀Te₅₄", "nominal_atomic_percent": {"Ga": 26.0, "Sb": 20.0, "Te": 54.0}, "how_its_cells_were_made": "A learned potential (a NEP) cooled 6 melts of about 100 atoms (starting temperature 1200 K) at 0.7 K/ps, under 0.3 GPa, and another, PET-MAD, annealed them. VASP, in r²SCAN+rVV10 without spin, then relaxed each glass's atoms and volume at 0 K. The melts were cooled under a load, which was chosen to bring six trial glasses near their measured densities. So fast a quench leaves more disorder than a real glass has, and the composition may really crystallise or unmix.", "cell": "Number 5 of 6. One cell's values scatter about the glass's.", "atoms_in_the_cell": {"Ga": 26, "Sb": 20, "Te": 54}, "structure": {"method": "A learned potential's quench, last relaxed in r²SCAN+rVV10 by our DFT code.", "cubic_cell_side_angstrom": 14.902, "positions_angstrom": {"Ga": [[13.73, 7.38, 0.96], [14.35, 1.8, 3.45], [2.42, 13.09, 9.25], [2.1, 3.03, 8.1], [14.26, 3.2, 14.83], [7.39, 10.39, 11.76], [14.21, 13.2, 3.34], [7.66, 3.76, 12.11], [13.02, 9.27, 4.32], [7.14, 1.35, 3.49], [11.28, 11.23, 1.75], [2.76, 3.63, 11.44], [7.83, 7.48, 12.92], [10.93, 4.06, 9.83], [12.22, 6.88, 7.37], [0.56, 0.03, 12.12], [9.19, 12.87, 13.68], [6.71, 12.53, 5.22], [5.29, 13.68, 2.42], [12.98, 13.8, 14.25], [8.08, 10.71, 7.83], [4.26, 5.86, 8.42], [4.36, 0.29, 6.48], [2.06, 9.88, 9.5], [4.76, 9.38, 6.91], [10.26, 9.07, 14.31]], "Sb": [[9.94, 0.74, 7.97], [2.98, 5.32, 13.44], [5.29, 7.51, 1.42], [10.53, 13.05, 6.64], [4.65, 6.49, 4.07], [0.96, 10.54, 12.76], [0.23, 6.53, 9.94], [2.04, 3.06, 0.09], [7.47, 4.96, 3.86], [4.4, 10.08, 2.59], [1.87, 10.09, 1.22], [3.41, 3.89, 4.58], [0.68, 6.93, 12.77], [14.81, 6.34, 4.75], [6.32, 0.94, 14.09], [9.85, 4.74, 5.54], [10.14, 1.01, 11.95], [8.01, 7.54, 2.52], [8.3, 7.01, 8.88], [13.42, 1.28, 5.94]], "Te": [[1.4, 7.34, 1.44], [4.57, 14.48, 9.0], [13.32, 4.64, 6.46], [4.16, 13.1, 4.79], [8.86, 3.0, 2.4], [9.11, 0.42, 14.78], [9.97, 7.5, 6.18], [2.23, 11.25, 7.36], [6.38, 9.56, 9.48], [8.79, 4.12, 8.24], [13.34, 5.62, 13.86], [10.6, 10.83, 8.46], [6.38, 1.92, 5.94], [8.88, 10.97, 0.65], [4.97, 1.32, 1.88], [7.43, 1.48, 10.94], [10.27, 3.84, 12.47], [2.9, 8.48, 4.94], [9.74, 9.02, 11.76], [0.3, 10.74, 3.56], [12.13, 1.74, 9.44], [7.92, 13.71, 3.18], [1.09, 14.88, 2.52], [12.8, 9.7, 14.9], [10.62, 1.36, 5.29], [4.46, 3.39, 9.36], [12.41, 6.89, 3.15], [1.87, 1.23, 6.29], [6.27, 3.7, 14.3], [12.57, 2.89, 1.86], [7.4, 12.93, 11.83], [2.82, 1.3, 12.76], [12.02, 6.46, 9.97], [3.26, 11.47, 11.36], [4.81, 12.12, 0.46], [3.16, 7.51, 10.17], [0.11, 14.18, 9.73], [14.04, 8.67, 6.7], [5.99, 9.13, 13.62], [7.6, 13.31, 7.53], [2.22, 5.34, 6.76], [11.51, 12.63, 12.47], [0.96, 4.03, 3.13], [13.69, 13.35, 5.92], [9.33, 6.63, 0.15], [13.34, 1.33, 13.11], [14.45, 9.91, 10.36], [12.05, 13.74, 1.82], [0.63, 13.09, 14.1], [6.68, 5.94, 11.1], [7.18, 9.98, 5.35], [0.44, 3.58, 10.12], [10.85, 10.58, 4.19], [6.24, 6.58, 6.93]]}}, "density": {"method": "The volume that VASP's r²SCAN+rVV10 gave after the learned potential's quench.", "known_error": "It was about 4% under the measured density in 32 chalcogenide glasses and films.", "g_per_cm3": 5.59}, "thermal_conductivity": {"method": "Calculated by the harmonic theory of Allen and Feldman, in r²SCAN+rVV10 without spin, by our plane-wave PAW DFT code. That relaxed the cell's atoms again at its volume, to 0.003 eV/Å, and found its force constants by perturbation theory, at 420 eV and Γ. They were interpolated to 4×4×4 wavevectors. The long-ranged forces of the Born charges are left out in this cell, where the filled and empty levels at that k-point, which may be a defect's, lie within 0.5 eV, and the levels there are smeared by 0.05 eV. A mode's diffusivity sums its couplings to the others by the heat flux, and we gave that sum's delta function a Gaussian's standard deviation of 0.32 meV, which is four spacings of the lower half of the modes. The modes have Bose–Einstein statistics, and the structure is frozen at every temperature. Anharmonicity, the long free paths of sound waves, any electrons' heat and a film's interfaces are left out.", "known_error": "It usually reads low, and it failed its check on changes. For about 35 chalcogenide glasses and films at room temperature, it gave a median of about 0.75 of the measured value, and 0.6 to 1.15 for eight in ten. Most bulk selenides read about 0.7, as did Ge₂Sb₂Te₅, the best-measured film, while one laboratory's films and two Te-rich glasses mostly read high. It followed the changes among bulk Ge–Ga–Se glasses, but among like tellurides it did worse than assuming none. Other temperatures are unchecked, and many such glasses soften or crystallise below 600 K.", "at_300_k_w_per_m_k": 0.142, "along_x_y_and_z_at_300_k_w_per_m_k": [0.113, 0.165, 0.147], "by_temperature_w_per_m_k": {"100 K": 0.133, "150 K": 0.138, "200 K": 0.14, "250 K": 0.141, "300 K": 0.142, "400 K": 0.142, "500 K": 0.142, "600 K": 0.142}}, "run_times": ["r²SCAN+rVV10 relaxation, perturbation theory and Allen–Feldman sums in our DFT code (100 atoms): 3,799 s on 16 vCPUs (AMD EPYC)."]}